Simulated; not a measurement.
{"series": "the passivants of one O vacancy (at O164, a vacancy of O) in a stack of amorphous HfO₂ on amorphous SiO₂ (model 2), by the passivant", "what_changes": "the passivant", "about": "These values are gathered from the members' own records, and the series may have further members that aren't given here. A pair of members is compared in the methods that have both. The methods disagree on it if two put it in opposite orders, each by more than any stated margin, and it's otherwise too close to tell if one is within that margin. Signs are counted likewise. A percentage is null where the mean size is within the margin. Agreement between methods doesn't show that they're right.", "quantities": [{"quantity": "the binding energy against the free atoms or radicals, in eV, with the Fermi level at mid-gap in amorphous HfO₂"}, {"quantity": "the energy that passivation takes up, in eV, with atoms exchanged with their elements and the Fermi level at mid-gap in amorphous HfO₂"}, {"quantity": "the level +4/+3 with the passivant, in eV over the valence edge of amorphous HfO₂", "methods_and_checks": ["Plane-wave PAW DFT, with waves that fade out about a cutoff of 510 eV and end at 561, the one k-point (¼, ¼, ¼) and 0.01 eV of Gaussian smearing. The meta-GGA r²SCAN and the screened hybrid HSE06 each relaxed all the atoms, at a fixed lattice. The learned potential PET-MAD proposed the forms. Each defect is in its lowest held charge, and a group such as OH is whole unless a note says otherwise. A layer's band edges are calculated apart, in the same functional on a k-mesh, and lined up by the potential at its inner atoms. They are the bulk material's, and lack a thin layer's confinement, though a monolayer's are those of the lone sheet. A crystal's have r²SCAN's shift from spin–orbit coupling, which nothing else has, and a glass's lie in the tails of its bands. Against 10 measured activation energies of H₂'s reaction with dangling bonds and of the H's loss, with zero-point terms, HSE06 was 0.35 eV off on average (16% of their size). That missed our marks, but beat predicting no change between like cases. The others' mean misses were: HISS 0.36 eV (17%), r²SCAN 0.39 eV (18%). At the Si and Ge of a channel, its barriers counted from H₂ in the gas were on average 0.33 eV too low (21%), and its energies to free an H atom 0.48 eV too high (18%). Some of the measured barriers count from H₂ dissolved in the oxide, which could move that first error by 0.1 eV (6%) either way. Those are all in Si, SiGe, SiC or SiO₂, and no other material's, passivant's or step's energy was checked. r²SCAN's anharmonic X–H stretches were on average 2.6% from 12 measured ones, some of them on free surfaces. That failed our check, as it did no better between like cases than predicting no change. Against 10 measured levels of dangling bonds at Si and SiC under SiO₂, HSE06 was 0.58 eV off on average (28% of the gap). That failed our check, as it did no better between like cases than predicting no change. On Si its +1/0 levels were on average 0.31 eV too low (28%), and its 0/−1 levels 0.13 eV too high (12%). On SiC those of a C adatom over a second-layer C, which may not be the measured centre, were 2.01 eV too high (62%). Against 46 measured levels of main-group defects in bulk crystals, placed in the middle of such stacks' channels, HSE06 gave a value for 43, and was 0.13 eV off on average (7% of the gap). That missed our marks, but beat predicting no change between like cases. Against 24 measured levels of transition metals placed likewise, HSE06 was 0.18 eV off on average (13% of the gap). That passed our check. Against 9 measured levels in insulators, which are less surely assigned, HSE06 gave a value for 7, and was 0.54 eV off on average (8% of the insulator's calculated gap), mostly too low. That missed our marks, but beat predicting no change between like cases. Against 36 measured valence offsets at insulators, HSE06 was 0.73 eV off on average (36% of their size), mostly too low. That missed our marks, but beat predicting no change between like cases. HSE06's isotropic hyperfine couplings were a median of 22% from 9 measured ones. That missed our marks, but beat predicting no change between like cases. For amorphous HfO₂ on amorphous SiO₂ (model 2), the HSE06 barrier for holes from amorphous HfO₂ into amorphous SiO₂, as a mean over its interfaces, is 0.30 eV (30%) under the median of 2 laboratories' measurements."], "members": [{"member": "2 H", "note": "In HSE06 these two charges are never the lowest together. In HSE06's charge +4 the passivant has left the vacancy's neighbours, and bonds only to O203 and O104. That charge's energies and levels are those of the open vacancy with the passivant beside it. In HSE06's charge +3 the passivant has left the vacancy's neighbours, and bonds only to O203 and O224. That charge's energies and levels are those of the open vacancy with the passivant beside it. With the passivant: In r²SCAN charge +4 lies 0.65 eV lower, by its relaxation alone, once the defect has moved to a site nearby, which isn't counted here. With the passivant: In charge +4 the atoms ended in different forms in HSE06 and r²SCAN, so part of their difference is one of structure.", "HSE06": 4.12, "HISS": 4.67, "TASK": 3.76, "r²SCAN": 3.28}, {"member": "N", "note": "In HSE06 these two charges are never the lowest together. With the passivant: In HSE06 these atoms have left their sites in the clean stack, by up to 1.6 Å: in charge +5, +4 and +3, O176. The energies and levels of such a charge include that rearrangement. With the passivant: In charge +1 the atoms ended in different forms in HSE06 and r²SCAN, so part of their difference is one of structure. With the passivant: In HSE06 the far atoms' potential fits the model of charge +5 and +4 poorly, so its correction is less sure.", "HSE06": 2.08, "HISS": 2.68, "TASK": 1.36, "r²SCAN": 1.17}], "agreement": {"margin": 0.05, "HISS against HSE06": {"on_each_member's_sign": {"agree": 2, "disagree": 0}, "on_each_pair's_order": {"agree": 1, "disagree": 0}, "mean_difference": 0.575, "mean_absolute_difference_as_percent_of_the_mean_size": 18.5, "mean_absolute_difference_in_changes_between_members_as_percent_of_their_mean_size": 2.5}, "TASK against HSE06": {"on_each_member's_sign": {"agree": 2, "disagree": 0}, "on_each_pair's_order": {"agree": 1, "disagree": 0}, "mean_difference": -0.54, "mean_absolute_difference_as_percent_of_the_mean_size": 17.4, "mean_absolute_difference_in_changes_between_members_as_percent_of_their_mean_size": 17.6}, "r²SCAN against HSE06": {"on_each_member's_sign": {"agree": 2, "disagree": 0}, "on_each_pair's_order": {"agree": 1, "disagree": 0}, "mean_difference": -0.875, "mean_absolute_difference_as_percent_of_the_mean_size": 28.2, "mean_absolute_difference_in_changes_between_members_as_percent_of_their_mean_size": 3.4}}}, {"quantity": "the level +4/+2 with the passivant, in eV over the valence edge of amorphous HfO₂", "methods_and_checks": ["Plane-wave PAW DFT, with waves that fade out about a cutoff of 510 eV and end at 561, the one k-point (¼, ¼, ¼) and 0.01 eV of Gaussian smearing. The meta-GGA r²SCAN and the screened hybrid HSE06 each relaxed all the atoms, at a fixed lattice. The learned potential PET-MAD proposed the forms. Each defect is in its lowest held charge, and a group such as OH is whole unless a note says otherwise. A layer's band edges are calculated apart, in the same functional on a k-mesh, and lined up by the potential at its inner atoms. They are the bulk material's, and lack a thin layer's confinement, though a monolayer's are those of the lone sheet. A crystal's have r²SCAN's shift from spin–orbit coupling, which nothing else has, and a glass's lie in the tails of its bands. Against 10 measured activation energies of H₂'s reaction with dangling bonds and of the H's loss, with zero-point terms, HSE06 was 0.35 eV off on average (16% of their size). That missed our marks, but beat predicting no change between like cases. The others' mean misses were: HISS 0.36 eV (17%), r²SCAN 0.39 eV (18%). At the Si and Ge of a channel, its barriers counted from H₂ in the gas were on average 0.33 eV too low (21%), and its energies to free an H atom 0.48 eV too high (18%). Some of the measured barriers count from H₂ dissolved in the oxide, which could move that first error by 0.1 eV (6%) either way. Those are all in Si, SiGe, SiC or SiO₂, and no other material's, passivant's or step's energy was checked. r²SCAN's anharmonic X–H stretches were on average 2.6% from 12 measured ones, some of them on free surfaces. That failed our check, as it did no better between like cases than predicting no change. Against 10 measured levels of dangling bonds at Si and SiC under SiO₂, HSE06 was 0.58 eV off on average (28% of the gap). That failed our check, as it did no better between like cases than predicting no change. On Si its +1/0 levels were on average 0.31 eV too low (28%), and its 0/−1 levels 0.13 eV too high (12%). On SiC those of a C adatom over a second-layer C, which may not be the measured centre, were 2.01 eV too high (62%). Against 46 measured levels of main-group defects in bulk crystals, placed in the middle of such stacks' channels, HSE06 gave a value for 43, and was 0.13 eV off on average (7% of the gap). That missed our marks, but beat predicting no change between like cases. Against 24 measured levels of transition metals placed likewise, HSE06 was 0.18 eV off on average (13% of the gap). That passed our check. Against 9 measured levels in insulators, which are less surely assigned, HSE06 gave a value for 7, and was 0.54 eV off on average (8% of the insulator's calculated gap), mostly too low. That missed our marks, but beat predicting no change between like cases. Against 36 measured valence offsets at insulators, HSE06 was 0.73 eV off on average (36% of their size), mostly too low. That missed our marks, but beat predicting no change between like cases. HSE06's isotropic hyperfine couplings were a median of 22% from 9 measured ones. That missed our marks, but beat predicting no change between like cases. For amorphous HfO₂ on amorphous SiO₂ (model 2), the HSE06 barrier for holes from amorphous HfO₂ into amorphous SiO₂, as a mean over its interfaces, is 0.30 eV (30%) under the median of 2 laboratories' measurements."], "members": [{"member": "2 H", "note": "In HSE06's charge +4 the passivant has left the vacancy's neighbours, and bonds only to O203 and O104. That charge's energies and levels are those of the open vacancy with the passivant beside it. In HSE06's charge +3 the passivant has left the vacancy's neighbours, and bonds only to O203 and O224. That charge's energies and levels are those of the open vacancy with the passivant beside it. With the passivant: In r²SCAN charge +4 lies 0.65 eV lower, by its relaxation alone, once the defect has moved to a site nearby, which isn't counted here. With the passivant: In charge +4 the atoms ended in different forms in HSE06 and r²SCAN, so part of their difference is one of structure.", "HSE06": 2.79, "HISS": 3.28, "TASK": 2.4, "r²SCAN": 1.92}, {"member": "N", "note": "With the passivant: In HSE06 these atoms have left their sites in the clean stack, by up to 1.6 Å: in charge +5, +4 and +3, O176. The energies and levels of such a charge include that rearrangement. With the passivant: In charge +1 the atoms ended in different forms in HSE06 and r²SCAN, so part of their difference is one of structure. With the passivant: In HSE06 the far atoms' potential fits the model of charge +5 and +4 poorly, so its correction is less sure.", "HSE06": 1.98, "HISS": 2.46, "TASK": 1.41, "r²SCAN": 1.03}], "agreement": {"margin": 0.05, "HISS against HSE06": {"on_each_member's_sign": {"agree": 2, "disagree": 0}, "on_each_pair's_order": {"agree": 1, "disagree": 0}, "mean_difference": 0.485, "mean_absolute_difference_as_percent_of_the_mean_size": 20.3, "mean_absolute_difference_in_changes_between_members_as_percent_of_their_mean_size": 1.2}, "TASK against HSE06": {"on_each_member's_sign": {"agree": 2, "disagree": 0}, "on_each_pair's_order": {"agree": 1, "disagree": 0}, "mean_difference": -0.48, "mean_absolute_difference_as_percent_of_the_mean_size": 20.1, "mean_absolute_difference_in_changes_between_members_as_percent_of_their_mean_size": 22.2}, "r²SCAN against HSE06": {"on_each_member's_sign": {"agree": 2, "disagree": 0}, "on_each_pair's_order": {"agree": 1, "disagree": 0}, "mean_difference": -0.91, "mean_absolute_difference_as_percent_of_the_mean_size": 38.2, "mean_absolute_difference_in_changes_between_members_as_percent_of_their_mean_size": 9.9}}}, {"quantity": "the level +3/+2 with the passivant, in eV over the valence edge of amorphous HfO₂", "methods_and_checks": ["Plane-wave PAW DFT, with waves that fade out about a cutoff of 510 eV and end at 561, the one k-point (¼, ¼, ¼) and 0.01 eV of Gaussian smearing. The meta-GGA r²SCAN and the screened hybrid HSE06 each relaxed all the atoms, at a fixed lattice. The learned potential PET-MAD proposed the forms. Each defect is in its lowest held charge, and a group such as OH is whole unless a note says otherwise. A layer's band edges are calculated apart, in the same functional on a k-mesh, and lined up by the potential at its inner atoms. They are the bulk material's, and lack a thin layer's confinement, though a monolayer's are those of the lone sheet. A crystal's have r²SCAN's shift from spin–orbit coupling, which nothing else has, and a glass's lie in the tails of its bands. Against 10 measured activation energies of H₂'s reaction with dangling bonds and of the H's loss, with zero-point terms, HSE06 was 0.35 eV off on average (16% of their size). That missed our marks, but beat predicting no change between like cases. The others' mean misses were: HISS 0.36 eV (17%), r²SCAN 0.39 eV (18%). At the Si and Ge of a channel, its barriers counted from H₂ in the gas were on average 0.33 eV too low (21%), and its energies to free an H atom 0.48 eV too high (18%). Some of the measured barriers count from H₂ dissolved in the oxide, which could move that first error by 0.1 eV (6%) either way. Those are all in Si, SiGe, SiC or SiO₂, and no other material's, passivant's or step's energy was checked. r²SCAN's anharmonic X–H stretches were on average 2.6% from 12 measured ones, some of them on free surfaces. That failed our check, as it did no better between like cases than predicting no change. Against 10 measured levels of dangling bonds at Si and SiC under SiO₂, HSE06 was 0.58 eV off on average (28% of the gap). That failed our check, as it did no better between like cases than predicting no change. On Si its +1/0 levels were on average 0.31 eV too low (28%), and its 0/−1 levels 0.13 eV too high (12%). On SiC those of a C adatom over a second-layer C, which may not be the measured centre, were 2.01 eV too high (62%). Against 46 measured levels of main-group defects in bulk crystals, placed in the middle of such stacks' channels, HSE06 gave a value for 43, and was 0.13 eV off on average (7% of the gap). That missed our marks, but beat predicting no change between like cases. Against 24 measured levels of transition metals placed likewise, HSE06 was 0.18 eV off on average (13% of the gap). That passed our check. Against 9 measured levels in insulators, which are less surely assigned, HSE06 gave a value for 7, and was 0.54 eV off on average (8% of the insulator's calculated gap), mostly too low. That missed our marks, but beat predicting no change between like cases. Against 36 measured valence offsets at insulators, HSE06 was 0.73 eV off on average (36% of their size), mostly too low. That missed our marks, but beat predicting no change between like cases. HSE06's isotropic hyperfine couplings were a median of 22% from 9 measured ones. That missed our marks, but beat predicting no change between like cases. For amorphous HfO₂ on amorphous SiO₂ (model 2), the HSE06 barrier for holes from amorphous HfO₂ into amorphous SiO₂, as a mean over its interfaces, is 0.30 eV (30%) under the median of 2 laboratories' measurements."], "members": [{"member": "2 H", "note": "In HSE06 these two charges are never the lowest together. In HSE06's charge +4 the passivant has left the vacancy's neighbours, and bonds only to O203 and O104. That charge's energies and levels are those of the open vacancy with the passivant beside it. In HSE06's charge +3 the passivant has left the vacancy's neighbours, and bonds only to O203 and O224. That charge's energies and levels are those of the open vacancy with the passivant beside it. With the passivant: In r²SCAN charge +4 lies 0.65 eV lower, by its relaxation alone, once the defect has moved to a site nearby, which isn't counted here. With the passivant: In charge +4 the atoms ended in different forms in HSE06 and r²SCAN, so part of their difference is one of structure.", "HSE06": 1.46, "HISS": 1.89, "TASK": 1.03, "r²SCAN": 0.57}, {"member": "H", "note": "In HSE06 these two charges are never the lowest together. In HSE06's charge +3 the passivant has left the vacancy's neighbours, and bonds only to O203. The stack's own O176 lies within 1.2 Å of the vacant site, so that charge's energies and levels aren't those of an open vacancy. In HSE06's charge +2 the passivant has left the vacancy's neighbours, and bonds only to O203. That charge's energies and levels are those of the open vacancy with the passivant beside it. With the passivant: In r²SCAN charge +3 lies 0.64 eV lower, by its relaxation alone, once the defect has moved to a site nearby, which isn't counted here."}, {"member": "N", "note": "In HSE06 these two charges are never the lowest together. With the passivant: In HSE06 these atoms have left their sites in the clean stack, by up to 1.6 Å: in charge +5, +4 and +3, O176. The energies and levels of such a charge include that rearrangement. With the passivant: In charge +1 the atoms ended in different forms in HSE06 and r²SCAN, so part of their difference is one of structure. With the passivant: In HSE06 the far atoms' potential fits the model of charge +5 and +4 poorly, so its correction is less sure.", "HSE06": 1.88, "HISS": 2.23, "TASK": 1.45, "r²SCAN": 0.9}]}, {"quantity": "the level +2/+1 with the passivant, in eV over the valence edge of amorphous HfO₂", "methods_and_checks": ["Plane-wave PAW DFT, with waves that fade out about a cutoff of 510 eV and end at 561, the one k-point (¼, ¼, ¼) and 0.01 eV of Gaussian smearing. The meta-GGA r²SCAN and the screened hybrid HSE06 each relaxed all the atoms, at a fixed lattice. The learned potential PET-MAD proposed the forms. Each defect is in its lowest held charge, and a group such as OH is whole unless a note says otherwise. A layer's band edges are calculated apart, in the same functional on a k-mesh, and lined up by the potential at its inner atoms. They are the bulk material's, and lack a thin layer's confinement, though a monolayer's are those of the lone sheet. A crystal's have r²SCAN's shift from spin–orbit coupling, which nothing else has, and a glass's lie in the tails of its bands. Against 10 measured activation energies of H₂'s reaction with dangling bonds and of the H's loss, with zero-point terms, HSE06 was 0.35 eV off on average (16% of their size). That missed our marks, but beat predicting no change between like cases. The others' mean misses were: HISS 0.36 eV (17%), r²SCAN 0.39 eV (18%). At the Si and Ge of a channel, its barriers counted from H₂ in the gas were on average 0.33 eV too low (21%), and its energies to free an H atom 0.48 eV too high (18%). Some of the measured barriers count from H₂ dissolved in the oxide, which could move that first error by 0.1 eV (6%) either way. Those are all in Si, SiGe, SiC or SiO₂, and no other material's, passivant's or step's energy was checked. r²SCAN's anharmonic X–H stretches were on average 2.6% from 12 measured ones, some of them on free surfaces. That failed our check, as it did no better between like cases than predicting no change. Against 10 measured levels of dangling bonds at Si and SiC under SiO₂, HSE06 was 0.58 eV off on average (28% of the gap). That failed our check, as it did no better between like cases than predicting no change. On Si its +1/0 levels were on average 0.31 eV too low (28%), and its 0/−1 levels 0.13 eV too high (12%). On SiC those of a C adatom over a second-layer C, which may not be the measured centre, were 2.01 eV too high (62%). Against 46 measured levels of main-group defects in bulk crystals, placed in the middle of such stacks' channels, HSE06 gave a value for 43, and was 0.13 eV off on average (7% of the gap). That missed our marks, but beat predicting no change between like cases. Against 24 measured levels of transition metals placed likewise, HSE06 was 0.18 eV off on average (13% of the gap). That passed our check. Against 9 measured levels in insulators, which are less surely assigned, HSE06 gave a value for 7, and was 0.54 eV off on average (8% of the insulator's calculated gap), mostly too low. That missed our marks, but beat predicting no change between like cases. Against 36 measured valence offsets at insulators, HSE06 was 0.73 eV off on average (36% of their size), mostly too low. That missed our marks, but beat predicting no change between like cases. HSE06's isotropic hyperfine couplings were a median of 22% from 9 measured ones. That missed our marks, but beat predicting no change between like cases. For amorphous HfO₂ on amorphous SiO₂ (model 2), the HSE06 barrier for holes from amorphous HfO₂ into amorphous SiO₂, as a mean over its interfaces, is 0.30 eV (30%) under the median of 2 laboratories' measurements."], "members": [{"member": "2 H", "note": "In HSE06 these two charges are never the lowest together. In HSE06's charge +4 the passivant has left the vacancy's neighbours, and bonds only to O203 and O104. That charge's energies and levels are those of the open vacancy with the passivant beside it. In HSE06's charge +3 the passivant has left the vacancy's neighbours, and bonds only to O203 and O224. That charge's energies and levels are those of the open vacancy with the passivant beside it. With the passivant: In r²SCAN charge +4 lies 0.65 eV lower, by its relaxation alone, once the defect has moved to a site nearby, which isn't counted here. With the passivant: In charge +4 the atoms ended in different forms in HSE06 and r²SCAN, so part of their difference is one of structure.", "HSE06": 4.71, "HISS": 5.36, "TASK": 4.35, "r²SCAN": 3.83}, {"member": "H", "note": "In HSE06 these two charges are never the lowest together. In HSE06's charge +3 the passivant has left the vacancy's neighbours, and bonds only to O203. The stack's own O176 lies within 1.2 Å of the vacant site, so that charge's energies and levels aren't those of an open vacancy. In HSE06's charge +2 the passivant has left the vacancy's neighbours, and bonds only to O203. That charge's energies and levels are those of the open vacancy with the passivant beside it. With the passivant: In r²SCAN charge +3 lies 0.64 eV lower, by its relaxation alone, once the defect has moved to a site nearby, which isn't counted here.", "HSE06": 1.7, "HISS": 2.2, "TASK": 0.97, "r²SCAN": 0.81}, {"member": "N", "note": "In HSE06 these two charges are never the lowest together. With the passivant: In HSE06 these atoms have left their sites in the clean stack, by up to 1.6 Å: in charge +5, +4 and +3, O176. The energies and levels of such a charge include that rearrangement. With the passivant: In charge +1 the atoms ended in different forms in HSE06 and r²SCAN, so part of their difference is one of structure. With the passivant: In HSE06 the far atoms' potential fits the model of charge +5 and +4 poorly, so its correction is less sure.", "HSE06": 2.47, "HISS": 3.03, "TASK": 1.89, "r²SCAN": 1.66}], "agreement": {"margin": 0.05, "HISS against HSE06": {"on_each_member's_sign": {"agree": 3, "disagree": 0}, "on_each_pair's_order": {"agree": 3, "disagree": 0}, "mean_difference": 0.57, "mean_absolute_difference_as_percent_of_the_mean_size": 19.3, "mean_absolute_difference_in_changes_between_members_as_percent_of_their_mean_size": 5.0}, "TASK against HSE06": {"on_each_member's_sign": {"agree": 3, "disagree": 0}, "on_each_pair's_order": {"agree": 3, "disagree": 0}, "mean_difference": -0.557, "mean_absolute_difference_as_percent_of_the_mean_size": 18.8, "mean_absolute_difference_in_changes_between_members_as_percent_of_their_mean_size": 12.3}, "r²SCAN against HSE06": {"on_each_member's_sign": {"agree": 3, "disagree": 0}, "on_each_pair's_order": {"agree": 3, "disagree": 0}, "mean_difference": -0.86, "mean_absolute_difference_as_percent_of_the_mean_size": 29.1, "mean_absolute_difference_in_changes_between_members_as_percent_of_their_mean_size": 2.7}}}, {"quantity": "the level +2/0 with the passivant, in eV over the valence edge of amorphous HfO₂", "methods_and_checks": ["Plane-wave PAW DFT, with waves that fade out about a cutoff of 510 eV and end at 561, the one k-point (¼, ¼, ¼) and 0.01 eV of Gaussian smearing. The meta-GGA r²SCAN and the screened hybrid HSE06 each relaxed all the atoms, at a fixed lattice. The learned potential PET-MAD proposed the forms. Each defect is in its lowest held charge, and a group such as OH is whole unless a note says otherwise. A layer's band edges are calculated apart, in the same functional on a k-mesh, and lined up by the potential at its inner atoms. They are the bulk material's, and lack a thin layer's confinement, though a monolayer's are those of the lone sheet. A crystal's have r²SCAN's shift from spin–orbit coupling, which nothing else has, and a glass's lie in the tails of its bands. Against 10 measured activation energies of H₂'s reaction with dangling bonds and of the H's loss, with zero-point terms, HSE06 was 0.35 eV off on average (16% of their size). That missed our marks, but beat predicting no change between like cases. The others' mean misses were: HISS 0.36 eV (17%), r²SCAN 0.39 eV (18%). At the Si and Ge of a channel, its barriers counted from H₂ in the gas were on average 0.33 eV too low (21%), and its energies to free an H atom 0.48 eV too high (18%). Some of the measured barriers count from H₂ dissolved in the oxide, which could move that first error by 0.1 eV (6%) either way. Those are all in Si, SiGe, SiC or SiO₂, and no other material's, passivant's or step's energy was checked. r²SCAN's anharmonic X–H stretches were on average 2.6% from 12 measured ones, some of them on free surfaces. That failed our check, as it did no better between like cases than predicting no change. Against 10 measured levels of dangling bonds at Si and SiC under SiO₂, HSE06 was 0.58 eV off on average (28% of the gap). That failed our check, as it did no better between like cases than predicting no change. On Si its +1/0 levels were on average 0.31 eV too low (28%), and its 0/−1 levels 0.13 eV too high (12%). On SiC those of a C adatom over a second-layer C, which may not be the measured centre, were 2.01 eV too high (62%). Against 46 measured levels of main-group defects in bulk crystals, placed in the middle of such stacks' channels, HSE06 gave a value for 43, and was 0.13 eV off on average (7% of the gap). That missed our marks, but beat predicting no change between like cases. Against 24 measured levels of transition metals placed likewise, HSE06 was 0.18 eV off on average (13% of the gap). That passed our check. Against 9 measured levels in insulators, which are less surely assigned, HSE06 gave a value for 7, and was 0.54 eV off on average (8% of the insulator's calculated gap), mostly too low. That missed our marks, but beat predicting no change between like cases. Against 36 measured valence offsets at insulators, HSE06 was 0.73 eV off on average (36% of their size), mostly too low. That missed our marks, but beat predicting no change between like cases. HSE06's isotropic hyperfine couplings were a median of 22% from 9 measured ones. That missed our marks, but beat predicting no change between like cases. For amorphous HfO₂ on amorphous SiO₂ (model 2), the HSE06 barrier for holes from amorphous HfO₂ into amorphous SiO₂, as a mean over its interfaces, is 0.30 eV (30%) under the median of 2 laboratories' measurements."], "members": [{"member": "2 H", "note": "In HSE06's charge +4 the passivant has left the vacancy's neighbours, and bonds only to O203 and O104. That charge's energies and levels are those of the open vacancy with the passivant beside it. In HSE06's charge +3 the passivant has left the vacancy's neighbours, and bonds only to O203 and O224. That charge's energies and levels are those of the open vacancy with the passivant beside it. With the passivant: In r²SCAN charge +4 lies 0.65 eV lower, by its relaxation alone, once the defect has moved to a site nearby, which isn't counted here. With the passivant: In charge +4 the atoms ended in different forms in HSE06 and r²SCAN, so part of their difference is one of structure.", "HSE06": 3.24, "HISS": 3.84, "TASK": 2.59, "r²SCAN": 2.38}, {"member": "N", "note": "With the passivant: In HSE06 these atoms have left their sites in the clean stack, by up to 1.6 Å: in charge +5, +4 and +3, O176. The energies and levels of such a charge include that rearrangement. With the passivant: In charge +1 the atoms ended in different forms in HSE06 and r²SCAN, so part of their difference is one of structure. With the passivant: In HSE06 the far atoms' potential fits the model of charge +5 and +4 poorly, so its correction is less sure.", "HSE06": 1.97, "HISS": 2.43, "TASK": 1.24, "r²SCAN": 1.09}], "agreement": {"margin": 0.05, "HISS against HSE06": {"on_each_member's_sign": {"agree": 2, "disagree": 0}, "on_each_pair's_order": {"agree": 1, "disagree": 0}, "mean_difference": 0.53, "mean_absolute_difference_as_percent_of_the_mean_size": 20.3, "mean_absolute_difference_in_changes_between_members_as_percent_of_their_mean_size": 11.0}, "TASK against HSE06": {"on_each_member's_sign": {"agree": 2, "disagree": 0}, "on_each_pair's_order": {"agree": 1, "disagree": 0}, "mean_difference": -0.69, "mean_absolute_difference_as_percent_of_the_mean_size": 26.5, "mean_absolute_difference_in_changes_between_members_as_percent_of_their_mean_size": 6.3}, "r²SCAN against HSE06": {"on_each_member's_sign": {"agree": 2, "disagree": 0}, "on_each_pair's_order": {"agree": 1, "disagree": 0}, "mean_difference": -0.87, "mean_absolute_difference_as_percent_of_the_mean_size": 33.4, "mean_absolute_difference_in_changes_between_members_as_percent_of_their_mean_size": 1.6}}}, {"quantity": "the level +1/0 with the passivant, in eV over the valence edge of amorphous HfO₂", "methods_and_checks": ["Plane-wave PAW DFT, with waves that fade out about a cutoff of 510 eV and end at 561, the one k-point (¼, ¼, ¼) and 0.01 eV of Gaussian smearing. The meta-GGA r²SCAN and the screened hybrid HSE06 each relaxed all the atoms, at a fixed lattice. The learned potential PET-MAD proposed the forms. Each defect is in its lowest held charge, and a group such as OH is whole unless a note says otherwise. A layer's band edges are calculated apart, in the same functional on a k-mesh, and lined up by the potential at its inner atoms. They are the bulk material's, and lack a thin layer's confinement, though a monolayer's are those of the lone sheet. A crystal's have r²SCAN's shift from spin–orbit coupling, which nothing else has, and a glass's lie in the tails of its bands. Against 10 measured activation energies of H₂'s reaction with dangling bonds and of the H's loss, with zero-point terms, HSE06 was 0.35 eV off on average (16% of their size). That missed our marks, but beat predicting no change between like cases. The others' mean misses were: HISS 0.36 eV (17%), r²SCAN 0.39 eV (18%). At the Si and Ge of a channel, its barriers counted from H₂ in the gas were on average 0.33 eV too low (21%), and its energies to free an H atom 0.48 eV too high (18%). Some of the measured barriers count from H₂ dissolved in the oxide, which could move that first error by 0.1 eV (6%) either way. Those are all in Si, SiGe, SiC or SiO₂, and no other material's, passivant's or step's energy was checked. r²SCAN's anharmonic X–H stretches were on average 2.6% from 12 measured ones, some of them on free surfaces. That failed our check, as it did no better between like cases than predicting no change. Against 10 measured levels of dangling bonds at Si and SiC under SiO₂, HSE06 was 0.58 eV off on average (28% of the gap). That failed our check, as it did no better between like cases than predicting no change. On Si its +1/0 levels were on average 0.31 eV too low (28%), and its 0/−1 levels 0.13 eV too high (12%). On SiC those of a C adatom over a second-layer C, which may not be the measured centre, were 2.01 eV too high (62%). Against 46 measured levels of main-group defects in bulk crystals, placed in the middle of such stacks' channels, HSE06 gave a value for 43, and was 0.13 eV off on average (7% of the gap). That missed our marks, but beat predicting no change between like cases. Against 24 measured levels of transition metals placed likewise, HSE06 was 0.18 eV off on average (13% of the gap). That passed our check. Against 9 measured levels in insulators, which are less surely assigned, HSE06 gave a value for 7, and was 0.54 eV off on average (8% of the insulator's calculated gap), mostly too low. That missed our marks, but beat predicting no change between like cases. Against 36 measured valence offsets at insulators, HSE06 was 0.73 eV off on average (36% of their size), mostly too low. That missed our marks, but beat predicting no change between like cases. HSE06's isotropic hyperfine couplings were a median of 22% from 9 measured ones. That missed our marks, but beat predicting no change between like cases. For amorphous HfO₂ on amorphous SiO₂ (model 2), the HSE06 barrier for holes from amorphous HfO₂ into amorphous SiO₂, as a mean over its interfaces, is 0.30 eV (30%) under the median of 2 laboratories' measurements."], "members": [{"member": "2 H", "note": "In HSE06 these two charges are never the lowest together. In HSE06's charge +4 the passivant has left the vacancy's neighbours, and bonds only to O203 and O104. That charge's energies and levels are those of the open vacancy with the passivant beside it. In HSE06's charge +3 the passivant has left the vacancy's neighbours, and bonds only to O203 and O224. That charge's energies and levels are those of the open vacancy with the passivant beside it. With the passivant: In r²SCAN charge +4 lies 0.65 eV lower, by its relaxation alone, once the defect has moved to a site nearby, which isn't counted here. With the passivant: In charge +4 the atoms ended in different forms in HSE06 and r²SCAN, so part of their difference is one of structure.", "HSE06": 1.76, "HISS": 2.32, "TASK": 0.83, "r²SCAN": 0.92}, {"member": "N", "note": "In HSE06 these two charges are never the lowest together. With the passivant: In HSE06 these atoms have left their sites in the clean stack, by up to 1.6 Å: in charge +5, +4 and +3, O176. The energies and levels of such a charge include that rearrangement. With the passivant: In charge +1 the atoms ended in different forms in HSE06 and r²SCAN, so part of their difference is one of structure. With the passivant: In HSE06 the far atoms' potential fits the model of charge +5 and +4 poorly, so its correction is less sure.", "HSE06": 1.47, "HISS": 1.83, "TASK": 0.6, "r²SCAN": 0.52}], "agreement": {"margin": 0.05, "HISS against HSE06": {"on_each_member's_sign": {"agree": 2, "disagree": 0}, "on_each_pair's_order": {"agree": 1, "disagree": 0}, "mean_difference": 0.46, "mean_absolute_difference_as_percent_of_the_mean_size": 28.5, "mean_absolute_difference_in_changes_between_members_as_percent_of_their_mean_size": 69.0}, "TASK against HSE06": {"on_each_member's_sign": {"agree": 2, "disagree": 0}, "on_each_pair's_order": {"agree": 1, "disagree": 0}, "mean_difference": -0.9, "mean_absolute_difference_as_percent_of_the_mean_size": 55.7, "mean_absolute_difference_in_changes_between_members_as_percent_of_their_mean_size": 20.7}, "r²SCAN against HSE06": {"on_each_member's_sign": {"agree": 2, "disagree": 0}, "on_each_pair's_order": {"agree": 1, "disagree": 0}, "mean_difference": -0.895, "mean_absolute_difference_as_percent_of_the_mean_size": 55.4, "mean_absolute_difference_in_changes_between_members_as_percent_of_their_mean_size": 37.9}}}]}